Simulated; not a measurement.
{"formula": "AgTi(SO4)2", "space_group": "C2/m", "property": "electric field gradients and quadrupole couplings", "method": {"name": "r²SCAN+U (U = 1.4 eV on Ti)", "program": "dft", "known_error": "In our tests on 74 crystals, none a known magnet or with a U, 83 quadrupole couplings lay typically 10% from the measured ones, but small ones can be far off, and in four salts with nearly degenerate d orbitals Fe's Mössbauer splittings were mostly 1.6 to 3 times too large."}, "notes": ["The gradients are for atoms at rest. Vzz is the tensor's principal value of largest size. A coupling is the size of eQVzz/h, for the isotope's tabulated quadrupole moment Q (Stone, IAEA, INDC(NDS)-0833, 2021). A site's number counts its element's sites in the structure's order.", "The gradients are those of the magnetic state, whose order, uneven filling of the orbitals or slight distortion can give a site a gradient or an asymmetry that the structure's symmetry forbids. Where it makes a site's atoms differ, the largest is given. An NQR line leaves out the hyperfine field of that order, which would split it.", "The remaining notes are on the crystal's structure and ground state.", "r²SCAN+U can choose the wrong magnetic order, or give one to a crystal that really has none.", "A U can give moments to a compound with one d electron that really has none, as it does the metal SrVO₃, and VO₂, whose ions really pair."], "caution": "The crystal's structure or ground state is in some doubt; see the notes after the results.", "values": {"sites": {"Ag": {"Vzz_1e21_V_per_m2": -6.48, "asymmetry": 0.6}, "Ti": {"Vzz_1e21_V_per_m2": -9.07, "asymmetry": 0.13, "Vzz_axis": "at 55° to its shortest bond (to O)", "isotope": "49Ti", "quadrupole_coupling_size_MHz": 54.2, "highest_NQR_line_MHz": 11.6}, "S": {"Vzz_1e21_V_per_m2": -2.99, "asymmetry": 0.28, "isotope": "33S", "quadrupole_coupling_size_MHz": 5.02, "highest_NQR_line_MHz": 2.54}, "O1": {"Vzz_1e21_V_per_m2": 14.2, "asymmetry": 0.07, "isotope": "17O", "quadrupole_coupling_size_MHz": 8.76, "highest_NQR_line_MHz": 2.63}, "O2": {"Vzz_1e21_V_per_m2": 13.1, "asymmetry": 0.19, "isotope": "17O", "quadrupole_coupling_size_MHz": 8.11, "highest_NQR_line_MHz": 2.42}, "O3": {"Vzz_1e21_V_per_m2": 14.0, "asymmetry": 0.14, "isotope": "17O", "quadrupole_coupling_size_MHz": 8.69, "highest_NQR_line_MHz": 2.6}}}, "structure": {"cell": {"a": 8.233, "b": 5.297, "c": 7.236, "beta": 90.23}, "sites": [["Ag", "2a", 0, 0, 0], ["Ti", "2c", 0, 0, 0.5], ["S", "4i", 0.3528, 0, 0.2815], ["O", "4i", 0.2378, 0, 0.4388], ["O", "4i", 0.2749, 0, 0.1025], ["O", "8j", 0.0413, 0.2718, 0.6989]], "relaxed_in": "r²SCAN+U (U = 1.4 eV on Ti)", "starting_structure": "a calculated one from the Alexandria database"}, "ground_state": {"method": "r²SCAN+U", "program": "dft", "energy_above_hull_meV_per_atom": 16, "magnetic_order": "antiferromagnetic"}, "notes_on_the_results": {"notes": ["The remaining notes are on the crystal's structure and ground state.", "The electrons with a U may settle in several states, and this is the lowest that a search found in this cell."]}, "run_times": {"this_property": ["r²SCAN+U single point with electric field gradients (24 atoms, 144 k-points, spin-polarised): 66 s on 16 vCPUs (AMD EPYC)."]}}